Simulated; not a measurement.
{"formula": "IrHCl4", "space_group": "C2/c", "property": "refractive index and optical absorption", "method": {"name": "r²SCAN+rVV10 by independent particles, moved to HSE06's gap, without excitons, local fields, phonons or spin–orbit coupling", "program": "dft", "known_error": "In our tests on 54 crystals with direct gaps over 1.2 eV, it missed the refractive index measured below the gap by 3% on average, while Abbe numbers were about a quarter too high, and absorption near the edge was often only half the measured."}, "notes": ["Local fields would lower the index and the absorption most for light polarised perpendicular to its layers. In our tests on four layered semiconductors, that index less the one within the layers was 0.2 to 0.6 too high, so a large birefringence may be half the real one, and a small one many times too small or of the wrong sign. If p, d or f levels of Ir form a band edge, spin–orbit coupling mixes them, which can brighten a weak or forbidden transition, though not one that parity forbids, and can shrink the spread between polarisations.", "If this gap lies between the filled and the empty d levels of Ir, excitations within that shell can absorb light far below it.", "The onsets share the error of HSE06's gap. We have no test on such crystals, and in our tests on nine compounds of Pd, Pt or Ir without moments, none an oxide, fluoride or chloride, HSE06 missed the measured gap by 0.3 eV on average, either way.", "Coordinates of k are in the reciprocal axes of the conventional cell.", "The remaining notes are on the crystal's structure and ground state.", "In our tests on compounds of Rh, Ir, Pd, Pt or Au with oxygen or a halogen, the gap in r²SCAN+rVV10 was typically 30 to 50% narrower than HSE06's, which may itself be too wide."], "caution": "Some of these results are doubtful; see the notes after them.", "structure": {"cell": {"a": 5.486, "b": 16.433, "c": 6.117, "beta": 95.79}, "sites": [["Ir", "4e", 0, 0.0521, 0.25], ["H", "4e", 0, 0.6487, 0.25], ["Cl", "8f", 0.2327, 0.049, 0.5947], ["Cl", "8f", 0.2443, 0.1539, 0.1132]], "relaxed_in": "r²SCAN+rVV10", "starting_structure": "a calculated one from the Alexandria database"}, "values": {"refractive_index_at_long_wavelengths": 1.96, "electronic_permittivity": 3.86, "refractive_index_at_589_nm": 2.02, "refractive_index_at_589_nm_by_polarisation": {"along b": 1.95, "at 20° from a": 2.01, "at 26° from c": 2.11}, "birefringence_at_long_wavelengths": 0.141, "birefringence_at_589_nm": 0.163, "abbe_number": 20, "onset_of_direct_absorption_at_1_per_μm_eV": 3.61, "onset_above_band_gap_eV": 0.13, "onset_of_direct_absorption_at_10_per_μm_eV": 3.84, "direct_absorption_at_589_nm_per_μm": 0, "efficiency_of_an_ideal_solar_cell_0.5_μm_thick_by_direct_absorption_percent": 0.8}, "ground_state": {"method": "r²SCAN+rVV10", "program": "dft", "energy_above_hull_meV_per_atom": 54, "magnetic_order": "none"}, "notes_on_the_results": {"notes": ["Every transition is moved up by 1.24 eV, which makes the least direct gap 3.57 eV, as in HSE06. The band gap in HSE06 is 3.49 eV, and without phonons nothing is absorbed between the two.", "The transition across r²SCAN+rVV10's least direct gap, at a point near k = (0.36, 0, −0.33), is weak: its Kane energy 2|p|²/m is 0.03 eV, as a mean over polarisations. The first transition at that point whose mean Kane energy is 1 eV or more lies 2.72 eV higher.", "Some polarisation reaches 1 per μm at 3.60 eV, and at 3.68 eV all of them do, a spread of 0.09 eV. The first polarisation lies along b and the last at 23° from c, 90° apart.", "Up to 11 eV, the mean ε₂, smoothed by 0.1 eV, has peaks of 2.1 at 4.6 eV, 5.4 at 6.7 eV, 3.6 at 8.1 eV and 4.0 at 9.2 eV.", "Spin–orbit coupling, which is left out, narrows the least direct gap by 0.08 eV, and may move the onsets by as much."]}, "run_times": {"this_property": ["HSE06 single point with band energies (12 atoms, 36 k-points, bands at 6 k-points): 22 s on 16 vCPUs (Intel Xeon).", "r²SCAN+rVV10 single point with independent-particle optics (12 atoms, 60 k-points, 108 bands, k·p interpolation between the k-points): 74 s on 4 vCPUs (Intel Xeon).", "r²SCAN+rVV10 single point with independent-particle optics (12 atoms, 60 k-points, 1 k-point for the optics, 31 empty bands): 41 s on 4 vCPUs (Intel Xeon).", "Together these used 14 vCPU-minutes."]}}